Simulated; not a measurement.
{"formula": "Nb4NiGa", "space_group": "P4/mcc", "property": "electric field gradients and quadrupole couplings", "method": {"name": "r²SCAN", "program": "our DFT code", "known_error": "In our tests on 74 crystals, 83 quadrupole couplings of various elements lay typically 10% from the measured ones, and within 25% four times in five, though small ones can be far off."}, "notes": ["The gradients are for atoms at rest. Vzz is the tensor's principal value of largest size. A coupling is the size of eQVzz/h, for the isotope's tabulated quadrupole moment Q (Stone, IAEA, INDC(NDS)-0833, 2021).", "The gradient at Ni is less sure than the known error says. In our repeats of gradients over 0.3 × 10²¹ V/m² that passed our other checks, our DFT code's and VASP's sizes differed by over a quarter at 17 of 48 sites of Ni and 12 of 44 of Ir, against 4% of all others."], "caution": "Some of these results are doubtful; see the notes after them.", "structure": {"cell": {"a": 6.268, "c": 4.995}, "sites": [["Nb", "8m", 0.1454, 0.3349, 0], ["Ni", "2a", 0, 0, 0.25], ["Ga", "2c", 0.5, 0.5, 0.25]], "relaxed_in": "r²SCAN", "starting_structure": "a calculated one from the Alexandria database"}, "values": {"sites": {"Nb": {"Vzz_1e21_V_per_m2": 4.54, "asymmetry": 0.44, "isotope": "93Nb", "quadrupole_coupling_size_MHz": 35.1, "highest_NQR_line_MHz": 5.76}, "Ni": {"Vzz_1e21_V_per_m2": 6.01, "asymmetry": 0.0, "isotope": "61Ni", "quadrupole_coupling_size_MHz": 23.5, "highest_NQR_line_MHz": 11.8}, "Ga": {"Vzz_1e21_V_per_m2": 4.92, "asymmetry": 0.0, "Vzz_axis": "along c (towards a neighbouring Ga)", "isotope": "69Ga", "quadrupole_coupling_size_MHz": 20.3, "highest_NQR_line_MHz": 10.2}}}, "ground_state": {"method": "r²SCAN", "program": "our DFT code", "energy_above_hull_meV_per_atom": 28, "magnetic_order": "none"}, "notes_on_the_results": {"notes": ["By Löwdin's projections, Ga's p orbital along the axis of Vzz holds 0.75 electrons, and the two across it 0.93 each on average. These counts move charge from anions to cations, so they compare only between sites with like neighbours, and to about 0.03 electron. In our tests an imbalance of under 0.2 electron followed the gradient poorly.", "At Nb and Ni, a coarser mesh of k-points may change the gradient by up to a quarter, or by 0.04 × 10²¹ V/m² where it is small."]}, "run_times": {"this_property": ["Our DFT code, r²SCAN single point with electric field gradients (12 atoms, 882 k-points): 16 s on 16 vCPUs (AMD EPYC).", "Our DFT code, r²SCAN single point with electric field gradients (12 atoms, 432 k-points): 29 s on 4 vCPUs (AMD EPYC).", "Our DFT code, r²SCAN single point (12 atoms, 432 k-points): 34 s on 4 vCPUs (AMD EPYC).", "Together these used 8.5 vCPU-minutes."]}}